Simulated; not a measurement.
{"formula": "Ni2VSn", "space_group": "C2/m", "property": "surface energy and work function", "of": {"face": "(1 0 0)", "termination": "half a plane of Sn, with Ni at 0.87 Å beneath it as cut"}, "method": {"name": "r²SCAN on a slab", "program": "dft"}, "notes": ["The cut leaves half of one plane on each side, and a face that ends in a whole plane can have very different values.", "The cut breaks 25.5 Ni–Sn (2.59 to 2.61 Å), 19.2 V–Sn (2.93 to 3.16 Å), 12.8 Ni–Ni (2.94 Å) and 12.8 Ni–V (2.62 Å) bonds per nm², for the two new faces together.", "The slab is bare and stoichiometric. A learned potential (PET-OMat) chose its cut and starting positions, from which r²SCAN relaxed it.", "The values leave out spin–orbit coupling.", "The remaining notes are on the crystal's structure and ground state.", "r²SCAN can give a metal moments that are too large, or that the real one lacks, and can choose the wrong order."], "caution": "Some of these results are doubtful; see the notes after them.", "values": {"surface_energy_J_per_m2": null, "work_function_eV": null}, "structure": {"cell": {"a": 7.55, "b": 4.149, "c": 7.574, "beta": 113.27}, "sites": [["Ni", "4i", 0.1224, 0, 0.3716], ["Ni", "4i", 0.3746, 0, 0.1251], ["V", "4i", 0.2513, 0, 0.7503], ["Sn", "2a", 0, 0, 0], ["Sn", "2d", 0, 0.5, 0.5]], "relaxed_in": "r²SCAN", "starting_structure": "a measured one from the Crystallography Open Database", "slab": {"atoms": 32, "thickness_A": 13.9, "surface_cell": {"a": 4.15, "b": 7.55, "gamma": 90.0}}}, "ground_state": {"method": "r²SCAN", "program": "dft", "energy_above_hull_meV_per_atom": 84, "magnetic_order": "antiferromagnetic"}, "notes_on_the_results": {"notes": ["The slab, or the cell that it's set against, may not have kept the crystal's state of spins and orbitals. So its figures are unreliable, and none is given as a value.", "The remaining notes are on the crystal's structure and ground state.", "The crystal's structure is within 0.1 Å of space group I4/mmm.", "The crystal's relaxation began in space group Fm-3m with 4 atoms in the primitive cell, and didn't keep that symmetry."], "on_the_method": {"known_error": "None applies, since it gives no value."}}, "run_times": {"this_property": ["The learned potential PET-OMat, first guess at the structure, which DFT may not use (16 atoms): 8 s on 4 vCPUs (AMD EPYC).", "The learned potential PET-OMat, screening and relaxations of candidate slabs, 3 runs (at most 96 atoms): from 57 s (1 face) to 3.5 min (9 faces) on 16 vCPUs, summing to 5.7 min.", "r²SCAN relaxation in a fixed cell, 6 runs (spin-polarised, cell with vacuum): from 84 s (32 atoms, 45 k-points, 5 steps) to 14 min (64 atoms, 27 k-points, 15 steps) on 16 vCPUs (AMD EPYC), summing to 37 min.", "r²SCAN single point, 9 runs (spin-polarised): from 2.1 min (32 atoms, 112 k-points, cell with vacuum) to 7.2 min (64 atoms, 56 k-points, cell with vacuum) on 16 vCPUs (AMD EPYC), summing to 34 min.", "Together these used 20 vCPU-hours.", "These runs were for 6 cuts of its faces together."]}}